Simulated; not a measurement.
{"formula": "Hf4CoNi", "space_group": "I422", "property": "magnetic ordering temperature, exchange couplings and magnons", "method": {"name": "r²SCAN linear response, with a classical Monte Carlo", "program": "The DFT code and UppASD 6.0.2"}, "notes": ["The spins are turned slightly, with all the electrons free to relax, and the energy is mapped on E = −Σ J e·e over pairs of unit vectors, so a positive J favours parallel spins.", "The Curie–Weiss temperature is much rougher than an ordering temperature, and can have the wrong sign where couplings compete.", "A coupling's neighbours are the number of such pairs that an atom of its first site has, on average.", "The values leave out spin–orbit coupling.", "The remaining notes are on the crystal's structure and ground state.", "r²SCAN puts the magnetic metals Cr, Fe and Co too low in energy beside many of their compounds, so one that has been made can seem unstable, most of all where that element is among its competing phases.", "r²SCAN can give a metal moments that are too large, or that the real one lacks, and can choose the wrong order."], "caution": "Some of these results are doubtful; see the notes after them.", "structure": {"cell": {"a": 6.288, "c": 5.429}, "sites": [["Hf", "8j", 0.1717, 0.6717, 0.25], ["Co", "2a", 0, 0, 0], ["Ni", "2b", 0, 0, 0.5]], "relaxed_in": "r²SCAN", "starting_structure": "a calculated one from the Alexandria database"}, "values": {"curie_temperature_K": 93, "mean_field_temperature_K": 136, "curie_weiss_temperature_K": 136, "model_keeps_the_order": true, "magnon_bandwidth_meV": 110, "mean_spins_with_what_they_induce_μB": {"Co": 1.1}, "chief_couplings": [{"pair": "Co–Co", "distance_Å": 5.21, "neighbours": 8, "J_meV": 2.0}, {"pair": "Co–Co", "distance_Å": 5.43, "neighbours": 2, "J_meV": 8.2}, {"pair": "Co–Co", "distance_Å": 6.29, "neighbours": 4, "J_meV": -2.6}, {"pair": "Co–Co", "distance_Å": 8.31, "neighbours": 8, "J_meV": 0.21}, {"pair": "Co–Co", "distance_Å": 8.89, "neighbours": 4, "J_meV": 1.3}, {"pair": "Co–Co", "distance_Å": 10.86, "neighbours": 2, "J_meV": 2.0}, {"pair": "Co–Co", "distance_Å": 16.29, "neighbours": 2, "J_meV": 0.6}]}, "ground_state": {"method": "r²SCAN", "program": "dft", "energy_above_hull_meV_per_atom": 47, "magnetic_order": "ferromagnetic", "kind_of_order_is_decided_in_this_method": false}, "notes_on_the_results": {"notes": ["In this calculation it is a metal. The moment on Ni (0.11 μB) counts as induced, and not as a spin. Induced moments are by Hirshfeld's partitioning.", "All of one atom's couplings add up to: Co +35.0 meV. The model fades them out between 12 and 24 Å, and each sum is of the faded ones, though the chief couplings are given whole.", "In the model this order is stable against every small turn, so no spiral, canting or other order lies lower. But the DFT code, with all the couplings that its k-mesh gives and none faded out, warned that the order is unstable. So it is doubtful that the order holds, though the model keeps it.", "Moments this small change their size as they turn, which the model leaves out, so the temperatures may be wrong by a factor of two or more.", "The magnons are from linear spin-wave theory without anisotropy, and the stiffness D of ħω = Dq² is 455 meV Å², the geometric mean of three principal values that run from 280 to 1200. That is an exchange stiffness A of 1.9 pJ/m. But the long waves depend too much on distant couplings for that to be given as a value. The higher magnons would be broadened by the electrons' spin flips. The model holds these small moments at a fixed size, so its magnons may be far off.", "The response is on a k-mesh of 864 points, with a smearing of 0.1 eV.", "A metal's distant couplings converge slowly. In our test on 142 metals of up to 16 atoms, by the force theorem, a k-mesh 1.5 times as fine, with the couplings faded out by 36 Å, changed the mean-field temperature by a median 1%. It changed those stiffnesses and magnon speeds that we would give as values by a median 3%, and one in ten by over 14%, and it reversed the order's stability against small turns in 9 of the metals.", "The remaining notes are on the crystal's structure and ground state.", "The magnetic order is undecided, since the lowest states are too close to rank with confidence."]}, "run_times": {"this_property": ["r²SCAN single point (6 atoms, 5×5×5 k-mesh, spin-polarised, light settings): 17 s on 4 vCPUs (AMD EPYC).", "r²SCAN single point with exchange couplings (6 atoms, 864 k-points, spin-polarised): 15 min on 8 vCPUs (Intel Xeon).", "UppASD, classical Heisenberg Monte Carlo temperature scan with the model's ground state and spin waves (1 spin and 270 couplings per cell, supercells of some thousands of spins): 4.7 min on 2 vCPUs (AMD EPYC).", "Together these used 2.2 vCPU-hours."]}}